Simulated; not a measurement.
{"formula": "Sc2O2S", "space_group": "P6_3/mmc", "property": "point defect", "of": {"defect": "Cl on O's site"}, "method": {"name": "HSE06 supercell at one k-point, with the atoms held where r²SCAN left them after a search in PBEsol, and corrected for its size", "program": "VASP 6.6.1, with our DFT code for the band gap and the permittivities, and pydefect 0.10.1 for the correction", "known_error": "Twenty donors' levels were 0.13 eV from measured ones on average, but the eight deeper than 0.1 eV were 0.3 off and the worst 1.2."}, "notes": ["Charges from +1 to −1 were calculated, in a supercell of 90 atoms whose images lie 10.6 Å apart. There, at one mean-value k-point, away from Γ, VASP relaxed ten defect structures with PBEsol, and then, with r²SCAN, the best at each charge that the defect held. A relaxation stops, often at its first step in the second functional, once it is predicted to gain under 4 meV more in the first or 8 meV in the second, and that gain is counted. One that runs out of steps may have up to 50 meV left. The size correction (after Kumagai and Oba) uses a static permittivity of 15.2 to 19.6 by axis.", "Only the nearest neighbours are listed, so longer bonds may be left out.", "The remaining notes are on the crystal's structure and ground state.", "The gap in r²SCAN is typically 20 to 30% too narrow, by our tests."], "caution": "Some of these results are doubtful; see the notes after them.", "structure": {"cell": {"a": 3.528, "c": 12.543}, "sites": [["Sc", "4f", "1/3", "2/3", 0.1065], ["O", "4f", "1/3", "2/3", 0.5652], ["S", "2b", 0, 0, 0.25]], "relaxed_in": "r²SCAN", "starting_structure": "a measured one from the Crystallography Open Database"}, "values": {"host_band_gap_eV": 3.18, "stable_charges": [1, 0], "further_charges_may_be_stable": true, "transition_levels": [{"charges": "+1/0", "above_valence_band_eV": null, "below_conduction_band_eV": null}]}, "ground_state": {"method": "r²SCAN", "program": "our DFT code", "energy_above_hull_meV_per_atom": 0, "magnetic_order": "none"}, "notes_on_the_results": {"notes": ["VASP then ran HSE06 on three of the defect's structures and on the perfect cell, with the atoms held. Those are the states that were stable in r²SCAN or might become so, and the hybrid hasn't tested any other charge. The valence-band top is the perfect cell's highest level, moved by r²SCAN's step from its k-point to the true top, and the gap of 3.2 eV is HSE06's by our DFT code.", "As the Fermi level rises through the gap, the defect's charge goes from +1 to 0. (+1/0) isn't settled: at a charge of 0, the study in r²SCAN, with self-interaction taken out, traps its electron, and the hybrid binds it less than that study does, and by under 0.6 eV if at all, on a structure from that study. It isn't known whether the defect can turn negative.", "Counting from the valence-band top, the study from r²SCAN's energies, in the same gap, has (+1/0) at 2.80 eV. That study's energy at a charge of 0 isn't plain r²SCAN's, whose self-interaction tends to spread a carrier. The trapped electron's energy is taken from its orbital, as calculated in the same structure without that carrier. Not all of that study's levels are settled.", "At a charge of +1, it has 4 Sc at 2.39 to 2.47 Å and 3 O at 2.67 Å, where O had 4 Sc at 2.10 to 2.15 Å and 3 O at 2.61 Å.", "With self-interaction taken out, the study in r²SCAN traps an electron 0.38 eV from the conduction-band bottom, at a charge of 0. Methods can differ by half an eV or more on such a carrier, even on one structure.", "At a charge of −1 the extra electrons spread widely from each of the search's usual starting structures that settled in PBEsol, whose conduction band lies too low. So four distorted starting structures were relaxed again at a k-point where that band lies 0.45 eV higher. None gave a settled structure with those electrons localised in the gap. A DX centre isn't ruled out.", "These further numbers aren't settled. A state at a charge of 0 isn't counted, since a carrier is bound less than in r²SCAN with its self-interaction taken out. If it is counted, then by HSE06's own states, at +1 and 0, (+1/0) lies 0.29 eV below the conduction-band bottom.", "No starting structure put a second electron into the first one's distortion, so a state with two may lie lower than any here, which would deepen its level or add one.", "HSE06 often makes so wide a gap too narrow, by a few tenths of an eV or, in the widest, by over 2 eV, so levels may lie further from one edge or both than is given, and one just inside the true gap may be missed."]}, "run_times": {"this_property": ["Our DFT code, r²SCAN single point (10 atoms, 98 k-points): 7 s on 4 vCPUs (AMD EPYC).", "Our DFT code, HSE06 single point with band energies (10 atoms, 98 k-points, bands at 1 k-point): 37 s on 16 vCPUs (AMD EPYC).", "Our DFT code, r²SCAN single point with band energies (10 atoms, 192 k-points, bands at 4 k-points): 7 s on 4 vCPUs (AMD EPYC).", "Our DFT code, r²SCAN DFPT Γ-point phonons, permittivity and Born charges with their ground state (10 atoms, 98 k-points, further k-points of its own for the field's response): 21 s on 16 vCPUs (AMD EPYC).", "pydefect, finite-size charge corrections, 14 runs: 2 to 3 s each on 4 vCPUs, summing to 31 s.", "Its runs, timed or not, include those on the perfect crystal, and the semilocal search for the defect's structures."]}}